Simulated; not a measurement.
{"formula": "CaGeP2", "space_group": "I-42d", "property": "electric field gradients and quadrupole couplings", "method": {"name": "r²SCAN", "program": "dft", "known_error": "In our tests on 74 crystals, 83 quadrupole couplings of various elements lay typically 10% from the measured ones, and within 25% four times in five, though small ones can be far off."}, "notes": ["The gradients are for atoms at rest. Vzz is the tensor's principal value of largest size. A coupling is the size of eQVzz/h, for the isotope's tabulated quadrupole moment Q (Stone, IAEA, INDC(NDS)-0833, 2021)."], "caution": "Some of these results are doubtful; see the notes after them.", "values": {"sites": {"Ca": {"Vzz_1e21_V_per_m2": 3.9, "asymmetry": 0.0, "Vzz_axis": "along c", "isotope": "43Ca", "quadrupole_coupling_size_MHz": 3.85, "highest_NQR_line_MHz": 0.825}, "Ge": {"Vzz_1e21_V_per_m2": 5.65, "asymmetry": 0.0, "isotope": "73Ge", "quadrupole_coupling_size_MHz": 26.8, "highest_NQR_line_MHz": 4.46}, "P": {"Vzz_1e21_V_per_m2": 7.16, "asymmetry": 0.9}}}, "structure": {"cell": {"a": 6.675, "c": 8.28}, "sites": [["Ca", "4a", 0, 0, 0], ["Ge", "4b", 0, 0, 0.5], ["P", "8d", 0.318, 0.25, 0.125]], "relaxed_in": "r²SCAN", "starting_structure": "a calculated one from the Alexandria database"}, "ground_state": {"method": "r²SCAN", "program": "dft", "energy_above_hull_meV_per_atom": 88, "magnetic_order": "none"}, "notes_on_the_results": {"notes": ["Where the asymmetry is near 1, Vzz's sign and axis say little.", "The remaining notes are on the crystal's structure and ground state.", "At its size, the gap in r²SCAN is typically 20 to 40% too narrow, by our tests, and can be under half the real one."]}, "run_times": {"this_property": ["r²SCAN single point with electric field gradients (8 atoms, 192 k-points): 11 s on 4 vCPUs (Intel Xeon)."]}}